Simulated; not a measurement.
{"fragment": "H", "formula": "H", "covered_by": "PF3*, 5 in the cell, or 4.0 a nm²", "face": "tetragonal MoSi₂(112)", "about": "Part of a network of reactions for the thermal atomic layer deposition of MoSi2 on itself. The slab was cut from the crystal at rev-vdW-DF2's lattice (a = 3.215, c = 7.867 Å), and is 8.3 Å thick, with its lowest 57% of atoms held and Si outermost. In rev-vdW-DF2 it had the lowest surface energy of 19 endings of 9 low-index faces that aren't polar, each in its smallest cell, at chemical potentials midway between those of the film's equilibria with its two neighbouring solids. In rev-vdW-DF2's tests of this slab with Cl, CO and an adatom, a finer k-mesh than the energies' moved an energy of adsorption by up to 0.02 eV (1.8%), a wider cell (where the site was the same) by 0.03 eV (2.3%), and more held layers by 0.09 eV (7.4%), where the percentages are of those energies' mean size. Its outer atoms shift off their symmetric places, in patterns that lie within 0.02 eV a cell of one another. The film is taken to be this form of the crystal, though it may grow in another, or be amorphous.", "method": "Plane-wave PAW DFT in our DFT code. rev-vdW-DF2 made the structures and vibrations, from starts that learned potentials proposed, and r²SCAN+rVV10, optB88-vdW and RPBE are single points on those structures. optB88-vdW is close kin to rev-vdW-DF2, so their agreement shows little. RPBE has no dispersion, so it binds large fragments too weakly, to the slab and to each other. A star marks what is adsorbed. Energies are electronic, with no zero-point energy unless they say so. PET-MAD ran with D3 dispersion. The slab is Mo24Si60, with its lowest 48 atoms held, in a cell of 1.24 nm² by 25 Å, with a dipole correction. Its k-mesh is 2×2 shifted for structures and 3×3 for energies, which are extrapolated from a Gaussian smearing of 0.2 eV. Each energy had a search for lower electronic states. rev-vdW-DF2's also tested for a magnet, and the other methods have spin only where it found one. In a bond or a structure the slab's atoms are marked (s) and the layer's (l), and z is from the slab's highest atom under the layer alone. Atoms count as bonded within 1.22 times the sum of their covalent radii plus 0.1 Å, and hollows of different stacking aren't told apart. Wavenumbers are with the slab held still, so by the reduced mass the stretch of a bond to one of its atoms is too low, by up to about half where that atom is much the lighter. The layer is held still too, so the stretch of a heavy atom's bond to one of its light atoms can be several times too low. The layer's copies are spectators, and whatever the equation names is added to them. Every structure has that same count, which stay whole on the slab but are arranged anew, and its energy is taken against the layer alone, as its own search arranged it, which needn't be the lowest way. What is added can squeeze the spectators into the rest of a small cell, which can cost more than on a wide face at this coverage. Only a metal atom that is added, bare or in a complex, may bond to spectators, and not if one of its ligands is their like. Any other bond to one counts as another species, and so as another step. Whether such a layer would form, or last at a process's temperature, isn't tested here.", "the_layer_alone_in_rev-vdW-DF2": {"copies_by_their_bonds": {"P to 1 Si": 3, "P to 1 Mo and 1 Si": 2}}, "known_errors": ["Against 9 binding energies of H, O and small molecules on Ru, Rh and Ir, derived from measurements, the mean absolute error was 0.33 eV (29% of the mean size) in rev-vdW-DF2, 0.49 (43%) in r²SCAN+rVV10, 0.33 (29%) in optB88-vdW and 0.29 (25%) in RPBE. In rev-vdW-DF2, all of them were too strong. RPBE's error is mostly that of NH₃ and two alkanes, which it binds too weakly or not at all. In rev-vdW-DF2, 7 differences between them of over 0.2 eV (0.61 on average) were 25% off, and 100% had the right sign. So rev-vdW-DF2 missed our pass mark (0.2 eV and 25%, with differences under 50% off and 85% right in sign). Trends between faces are barely tested. No measured case had a halogen, a precursor or a large ligand, or was on Mo or a compound.", "That check is of clean faces. Among spectators only two values were checked, water's binding among O on Ru and CO's barrier to burning among O on Rh (with 0.44 of a layer, against the measured 0.5), and the mean absolute error was 0.18 eV (20% of the mean size) in rev-vdW-DF2, 0.33 (37%) in r²SCAN+rVV10, 0.18 (21%) in optB88-vdW and 0.27 (30%) in RPBE. These are too few for a pass.", "A lower arrangement may exist. A fragment that is no step's reactant has seldom had such a start.", "Of 161 random states and tops on covered faces, a search twice as long from another seed found one lower by over 0.1 eV for 29 (18%), by 1.12 eV at most, and only a higher one for 25. It found one for 1 of the 2 that had none.", "In 14 random cases with no spin in the narrower cells, VASP's r²SCAN+rVV10 gave the saddles' heights over their two ends within 0.008 eV of this program's on average (1.0% of their mean size), and 0.04 eV at worst."], "search": "The learned potential PET-MAD relaxed 68 starts, and then 48 changes to the lowest. Some were set aside, as a spectator rose out of contact with the slab (5 starts); it bonded to a spectator (4 starts); one of the slab's atoms left its site (1 start). Another learned potential relaxed the lowest again. DFT relaxed 3 of the proposed structures.", "reaction": "0.5 H2(g) → H*", "its_energy_eV": {"covered": {"rev-vdW-DF2": -0.62, "r²SCAN+rVV10": -0.74, "optB88-vdW": -0.64, "RPBE": -0.55, "range": "0.19 eV, 30% of their mean size (0.12 eV without RPBE)", "signs": "agree"}, "clean": {"rev-vdW-DF2": -0.52, "r²SCAN+rVV10": -0.62, "optB88-vdW": -0.54, "RPBE": -0.47}}, "rise_from_the_clean_face_eV": {"rev-vdW-DF2": -0.09, "r²SCAN+rVV10": -0.12, "optB88-vdW": -0.1, "RPBE": -0.07, "range": "0.05 eV, of values near zero (0.03 eV without RPBE)", "signs": "agree"}, "in_rev-vdW-DF2": {"bonded": "H to 1 Si", "bonded_on_the_clean_face": "H to 1 Si", "bonds_to_the_slab_Å": {"H1–Si(s)": [1.51]}, "bader_charge_e": -0.61, "work_function_eV": {"the_layer_alone": 4.84, "with_it": 4.92}, "wavenumbers_cm-1": "471 609 2013", "to_the_nearest_spectators_Å": ["H1–F(l) 2.90", "H1–F(l) 3.08", "H1–F(l) 3.57"], "structure_Å": "H1 0.00 0.00 1.49; Si(s) 0.09 0.00 -0.02; F(l) 2.07 1.66 2.64; F(l) 2.79 -1.27 1.72; F(l) -3.26 -0.89 2.61"}, "doubts": ["Some of these results are doubtful; see the notes after them."], "notes_on_the_results": {"doubts": ["H*, with the layer, moves an atom of the slab by about 0.87 Å, so it doesn't simply lie on the face as that was cut.", "In rev-vdW-DF2 1 of 3 starts of H* didn't stay as they were. The lowest of those moved an atom of the surface by 2.1 Å, 0.18 eV below the given state, which may be short-lived."]}, "run_times": ["a search for a fragment's layers with the learned potential PET-MAD (112 atoms): 2,084 s on 16 vCPUs (AMD EPYC).", "anneals by molecular dynamics, and relaxations with a learned potential, and not DFT (104 atoms): 115 s on one shared H100.", "relaxations with a learned potential, and not DFT, 2 runs (104 to 105 atoms): 1 to 2 s each on one shared H100.", "rev-vdW-DF2 relaxation of a slab in our DFT code, 8 runs (104 to 105 atoms): 126 to 426 s each on 16 vCPUs (AMD EPYC).", "rev-vdW-DF2 single point on a slab in our DFT code, with a search for lower electronic states, 5 runs (104 to 105 atoms): 20 to 487 s each on 16 vCPUs (AMD EPYC, Intel Xeon).", "a search for a fragment's poses with the learned potential PET-MAD (85 atoms): 53 s on 16 vCPUs (AMD EPYC).", "a search for a fragment's poses among spectators with the learned potential PET-MAD (105 atoms): 753 s on 16 vCPUs (AMD EPYC).", "r²SCAN+rVV10 single point on a slab in our DFT code, with a search for lower electronic states, 3 runs (104 to 105 atoms): 131 to 393 s each on 16 vCPUs (AMD EPYC, Intel Xeon).", "optB88-vdW single point on a slab in our DFT code, with a search for lower electronic states, 3 runs (104 to 105 atoms): 46 to 57 s each on 16 vCPUs (AMD EPYC, Intel Xeon).", "RPBE single point on a slab in our DFT code, with a search for lower electronic states, 3 runs (104 to 105 atoms): 29 to 82 s each on 16 vCPUs (AMD EPYC, Intel Xeon).", "rev-vdW-DF2 force constants of an adsorbate by finite differences in our DFT code (105 atoms): 99 s on 16 vCPUs (AMD EPYC)."]}